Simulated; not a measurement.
{"formula": "ZrGe2O6", "space_group": "P-31m", "property": "phonon spectrum", "method": {"name": "harmonic phonons by finite displacements in r²SCAN", "program": "The DFT code for the forces and phonopy 4.13 for the interpolation, with our own scripts for the force constants and sums", "known_error": "In our tests of r²SCAN on insulators without moments, the highest optical frequency at Γ, without any longitudinal shift, was typically 1.3% from the measured one (91 crystals) and the entropy at 298 K 1.2% (62), with nine in ten within about 6 and 4%, but one soft polar mode was 30% too low."}, "notes": ["The force constants are from frozen waves at 13 distinct wavevectors, on a superlattice that is at least 18 Å across.", "The LO–TO splitting is from Born charges and ε∞ found by perturbation theory with r²SCAN.", "The optical frequencies at Γ are without the shift of the longitudinal modes.", "The sums over the modes are given whether or not the crystal survives to each temperature, and leave out anharmonicity and thermal expansion.", "An instability between the calculated wavevectors could be missed, as could a weak one to a uniform strain.", "The Debye temperature is that of a Debye spectrum with the same mean frequency, and can lie far from the usual one, which rests on the sound waves.", "The dispersion's lines are in the reciprocal axes of the conventional cell, and run from Γ up to the wave that doubles the primitive cell. A point with * is interpolated, which is least sure for the lowest branches, and can make a real mode imaginary. At ζ = 0 the longitudinal modes have their shift for that direction.", "The remaining notes are on the crystal's structure and ground state.", "The gap in r²SCAN is typically 20 to 30% too narrow, by our tests."], "values": {"has_imaginary_modes": false, "highest_frequency_cm-1": 785, "optical_frequencies_at_gamma_cm-1": [182, 212, 212, 218, 313, 313, 340, 340, 382, 382, 395, 465, 466, 469, 469, 481, 481, 539, 539, 570, 648, 691, 691, 768], "highest_longitudinal_frequency_at_gamma_cm-1": 776, "frequencies_at_zone_boundary_cm-1": {"L": [82, 142, 166, 189, 197, 242, 247, 298, 301, 332, 356, 358, 367, 403, 460, 462, 467, 480, 495, 560, 560, 569, 588, 603, 720, 738, 777], "M": [127, 139, 163, 170, 195, 225, 267, 294, 302, 326, 349, 358, 382, 395, 454, 458, 480, 488, 508, 572, 574, 585, 594, 662, 712, 744, 756], "A": [152, 152, 158, 158, 192, 202, 263, 263, 281, 366, 366, 378, 378, 415, 430, 430, 440, 523, 523, 552, 552, 582, 640, 683, 683, 766, 773]}, "dispersion_cm-1": {"(ζ, 0, 0)": {"ζ = 0": [0, 0, 0, 182, 212, 218, 248, 313, 313, 340, 382, 382, 391, 395, 465, 466, 469, 481, 481, 537, 539, 570, 648, 691, 691, 754, 768], "ζ = 1/4": [78, 102, 159, 164, 211, 215, 221, 300, 312, 352, 360, 371, 389, 413, 440, 466, 480, 484, 499, 530, 556, 584, 628, 678, 700, 750, 762], "ζ = 1/2": [127, 139, 163, 170, 195, 225, 267, 294, 302, 326, 349, 358, 382, 395, 454, 458, 480, 488, 508, 572, 574, 585, 594, 662, 712, 744, 756]}, "(ζ, ζ, 0)": {"ζ = 0": [0, 0, 0, 182, 212, 218, 248, 313, 313, 340, 382, 382, 391, 395, 465, 466, 469, 481, 481, 537, 539, 570, 648, 691, 691, 754, 768], "ζ = 1/3*": [145, 145, 155, 177, 177, 201, 298, 303, 303, 336, 336, 378, 378, 380, 431, 457, 494, 494, 514, 557, 557, 610, 610, 627, 732, 732, 755], "ζ = 1/2": [127, 139, 163, 170, 195, 225, 267, 294, 302, 326, 349, 358, 382, 395, 454, 458, 480, 488, 508, 572, 574, 585, 594, 662, 712, 744, 756]}, "(0, 0, ζ)": {"ζ = 0": [0, 0, 0, 182, 212, 212, 286, 313, 313, 340, 340, 382, 382, 408, 465, 469, 469, 481, 481, 539, 539, 570, 648, 691, 691, 768, 776], "ζ = 1/4": [87, 87, 129, 187, 196, 196, 287, 287, 292, 354, 354, 382, 382, 405, 443, 443, 457, 508, 508, 545, 545, 576, 644, 687, 687, 767, 774], "ζ = 1/2": [152, 152, 158, 158, 192, 202, 263, 263, 281, 366, 366, 378, 378, 415, 430, 430, 440, 523, 523, 552, 552, 582, 640, 683, 683, 766, 773]}}, "density_of_states": {"bin_width_cm-1": 40, "percent_of_modes": [0, 0, 3, 6, 6, 7, 4, 6, 7, 10, 3, 9, 9, 6, 6, 4, 2, 3, 5, 3]}, "mean_frequency_cm-1": 415, "mean_frequency_by_element_cm-1": {"Zr": 207, "Ge": 290, "O": 492}, "debye_temperature_of_the_mean_frequency_K": 797, "widest_gap_cm-1": 0, "zero_point_energy_meV_per_atom": 77.3, "vibrational_free_energy_meV_per_atom": {"50 K": 77, "100 K": 76, "200 K": 71, "298 K": 58, "600 K": -13, "1000 K": -161}, "vibrational_entropy_J_per_K_mol_atoms": {"50 K": 0.5, "100 K": 2.6, "200 K": 8.8, "298 K": 15.0, "600 K": 29.4, "1000 K": 41.4}, "isochoric_heat_capacity_J_per_K_mol_atoms": {"50 K": 1.4, "100 K": 5.3, "200 K": 13.1, "298 K": 17.7, "600 K": 22.7, "1000 K": 24.1}, "isochoric_specific_heat_at_298_K_J_per_g_K": 0.48, "mean_on_site_force_constant_N_per_m": {"Zr": 287, "Ge": 448, "O": 253}, "rms_displacement_along_one_axis_at_298_K_Å": {"Zr": 0.057, "Ge": 0.053, "O": 0.065}, "rms_displacement_along_one_axis_at_0_K_Å": {"Zr": 0.033, "Ge": 0.032, "O": 0.05}, "rms_displacement_by_axis_at_298_K_Å": {"Zr": {"c": 0.051, "perpendicular to c": 0.06}, "Ge": {"c": 0.06, "perpendicular to c": 0.05}, "O": {"c": 0.067, "perpendicular to c": 0.064}}}, "structure": {"cell": {"a": 4.871, "c": 4.579}, "sites": [["Zr", "1a", 0, 0, 0], ["Ge", "2d", "1/3", "2/3", 0.5], ["O", "6k", 0.3528, 0, 0.2736]], "relaxed_in": "r²SCAN", "starting_structure": "a calculated one, made by putting other elements into a structure from the Materials Project or the Crystallography Open Database and relaxing it with the learned potential PET-OMat"}, "ground_state": {"method": "r²SCAN", "program": "dft", "energy_above_hull_meV_per_atom": 35, "magnetic_order": "none"}, "notes_on_the_results": {"notes": ["The zone's boundary is listed only where a wave doubles the cell. The softest mode there has 52% of its kinetic energy on Zr and 39% on Ge. Zr moves furthest.", "The spectrum has no gap wider than 6 cm⁻¹."]}, "run_times": {"this_property": ["r²SCAN single point, 9 runs (9 atoms, 192 k-points): 10 to 16 s each on 4 vCPUs (AMD EPYC), summing to 2.2 min.", "r²SCAN single point, 94 runs: from 7 s (18 atoms, 96 k-points) to 28 s (36 atoms, 48 k-points) on 16 vCPUs (AMD EPYC), summing to 30 min.", "r²SCAN DFPT permittivity and Born charges with their ground state (9 atoms, 5×5×5 k-mesh, further k-points of its own for the field's response): 18 s on 4 vCPUs (AMD EPYC).", "phonopy, phonon spectrum and thermal properties from given force constants (9 atoms): 4 s on 4 vCPUs (AMD EPYC).", "phonopy, phonon density of states from given force constants (9 atoms): 3 s on 4 vCPUs (AMD EPYC).", "phonopy, phonon dispersion from given force constants (9 atoms): 2 s on 4 vCPUs (AMD EPYC).", "Together these used 8.1 vCPU-hours."]}}